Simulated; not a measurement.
{"formula": "CeCuGe", "space_group": "P6_3/mmc", "property": "shifts of the vibrations at Γ with pressure", "method": {"name": "harmonic modes at Γ, from force constants by displacements in r²SCAN, in cells with 2% less and more volume, with the shape and atoms relaxed, in the same magnetic order", "program": "The DFT code, with our own scripts for the modes and their slopes", "known_error": "In our only test on a metal, Sb, the slope was nearly twice the measured one, while in 14 insulators without moments, half of 62 measured slopes, all under 10 cm⁻¹ per GPa, were met within 0.4."}, "notes": ["A Grüneisen parameter is −d ln ν/d ln V, and a slope is that times the frequency over the bulk modulus, both at zero pressure and 0 K.", "In our tests, two codes' Grüneisen parameters differed by up to 0.15 for lines above 170 cm⁻¹, and mostly by up to 0.4 for those from 90 to 150, and none under 90 was compared. For a line near 90 cm⁻¹ that pressure softens fast, they were −5.9 and −4.4.", "In our tests on 20 non-magnetic metals in r²SCAN, 1.5 times the k-points along each axis changed the highest line's Grüneisen parameter by 3% or less in 18, and by 10 and 14% in the other two.", "The k-points can move a metal's low modes far: in our tests a denser mesh raised one by half in one metal, and made a large imaginary one real in another.", "The remaining notes are on the crystal's structure and ground state.", "r²SCAN leaves the 4f electron of trivalent Ce at the Fermi level, which can make an insulator a metal. A partly filled 4f shell has several states in r²SCAN, and a calculation can end in one that is up to 0.1 eV per atom above the lowest.", "r²SCAN can give a metal moments that are too large, or that the real one lacks, and can choose the wrong order."], "caution": "Some of these results are doubtful; see the notes after them.", "values": {"highest_mode_slope_cm-1_per_GPa": 4.9, "highest_mode_gruneisen_parameter": 1.76, "least_gruneisen_parameter_of_modes_from_50_cm-1": -2.5, "modes": [{"frequency_cm-1": 61, "symmetry": "A2u", "allowed_in": "infrared", "gruneisen_parameter": -2.5, "slope_cm-1_per_GPa": -2.0, "kinetic_energy_and_motion": "Ge 52%, Cu 48%"}, {"frequency_cm-1": 86, "symmetry": "E2u", "allowed_in": "neither Raman nor infrared", "gruneisen_parameter": 1.8, "slope_cm-1_per_GPa": 2.0, "kinetic_energy_and_motion": "Ce 100%"}, {"frequency_cm-1": 94, "symmetry": "E2g", "allowed_in": "Raman", "gruneisen_parameter": 2.0, "slope_cm-1_per_GPa": 2.4, "kinetic_energy_and_motion": "Cu 54%, Ge 46%"}, {"frequency_cm-1": 96, "symmetry": "B1g", "allowed_in": "neither Raman nor infrared", "gruneisen_parameter": 0.3, "slope_cm-1_per_GPa": 0.4, "kinetic_energy_and_motion": "Cu 100%"}, {"frequency_cm-1": 115, "symmetry": "A2u", "allowed_in": "infrared", "gruneisen_parameter": 2.3, "slope_cm-1_per_GPa": 3.4, "kinetic_energy_and_motion": "Ce 49%, Cu 29%, Ge 22%"}, {"frequency_cm-1": 122, "symmetry": "E1u", "allowed_in": "infrared", "gruneisen_parameter": 2.2, "slope_cm-1_per_GPa": 3.5, "kinetic_energy_and_motion": "Ce 49%, Cu 30%, Ge 21%"}, {"frequency_cm-1": 125, "symmetry": "B1g", "allowed_in": "neither Raman nor infrared", "gruneisen_parameter": -0.1, "slope_cm-1_per_GPa": -0.1, "kinetic_energy_and_motion": "Ge 100%"}, {"frequency_cm-1": 144, "symmetry": "B2u", "allowed_in": "neither Raman nor infrared", "gruneisen_parameter": 1.5, "slope_cm-1_per_GPa": 2.7, "kinetic_energy_and_motion": "Ce 100%"}, {"frequency_cm-1": 213, "symmetry": "E1u", "allowed_in": "infrared", "gruneisen_parameter": 1.83, "slope_cm-1_per_GPa": 5.0, "kinetic_energy_and_motion": "Ge 53%, Cu 47%; stretches Cu–Ge"}, {"frequency_cm-1": 216, "symmetry": "E2g", "allowed_in": "Raman", "gruneisen_parameter": 1.76, "slope_cm-1_per_GPa": 4.9, "kinetic_energy_and_motion": "Ge 54%, Cu 46%; stretches Cu–Ge"}], "bulk_modulus_GPa": 78, "percent_change_of_axes_for_1_percent_of_volume": {"a": 0.27, "c": 0.46}}, "structure": {"cell": {"a": 4.264, "c": 8.068}, "sites": [["Ce", "2a", 0, 0, 0], ["Cu", "2c", "1/3", "2/3", 0.25], ["Ge", "2d", "1/3", "2/3", 0.75]], "relaxed_in": "r²SCAN", "starting_structure": "a measured one from the Crystallography Open Database"}, "ground_state": {"method": "r²SCAN", "program": "dft", "energy_above_hull_meV_per_atom": 0, "magnetic_order": "ferromagnetic", "kind_of_order_is_decided_in_this_method": false}, "notes_on_the_results": {"notes": ["If it's really a metal, free electrons largely hide the infrared lines.", "Its harmonic spectrum, by frozen waves, isn't settled, since shifts of the atoms by about 0.003 Å changed the energy or the moments by more than harmonic forces allow. So its stability isn't known, and the same may have spoilt the numbers here.", "The remaining notes are on the crystal's structure and ground state.", "Learned potentials relaxed some other structures of this formula and put them higher, and DFT didn't calculate them, so one may still be lower.", "The magnetic order is undecided, since the lowest states are too close to rank with confidence."]}, "run_times": {"this_property": ["r²SCAN relaxation in a fixed cell, 7 runs (6 atoms, 864 k-points, spin-polarised, 1 step): 48 s to 1.9 min each on 16 vCPUs (AMD EPYC), summing to 8.4 min.", "r²SCAN finite-difference Γ-point phonons with their ground state, 3 runs (6 atoms, 864 k-points, spin-polarised): 3.2 to 8.3 min each on 16 vCPUs, summing to 17 min.", "Together these used 6.8 vCPU-hours."]}}